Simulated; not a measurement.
{"formula": "Cs5Tc2N6", "space_group": "C2/c", "property": "relaxed structure and formation energy", "method": {"name": "r²SCAN+rVV10", "program": "dft", "known_error": "On compounds with a large volume per atom in our tests, it missed measured formation enthalpies by 0.06 eV per atom and volumes by 1.7% on average. Its competing phases and elements may have used any of our builds. Put on one zero, their energies agreed within 0.13 meV per atom in nine of ten, but about one magnetic run in fifty ended in another state."}, "notes": ["A learned potential took the relaxation's first steps, and DFT finished it. No distortion of lower symmetry was looked for, except any that an order of spins or orbitals brings, so the crystal may be unstable against one.", "The hull is built from a list of measured and predicted phases of these elements, in the same method. Most of those were relaxed by a learned potential and then loosely by DFT, which in a few left the potential's cell as it was.", "In our tests the cohesive energies of 22 transition metals missed by 0.4 eV per atom on average, and a compound carries its elements' errors in proportion.", "The density takes Tc's mass number as 98.", "A label such as Cs1 counts that element's sites, in the structure's order.", "The formation energy is relative to bcc Cs, hcp Tc and N₂ molecules.", "Our list of phases has no other structure of this formula, so none was compared.", "Technetium has no stable isotope, so this crystal is radioactive.", "Its gap is called direct or indirect in the zone of the magnetic cell, which is twice as large as the crystal's primitive cell and folds its bands.", "r²SCAN+rVV10 can choose the wrong magnetic order, or give one to a crystal that really has none."], "caution": "Some of these results are doubtful; see the notes after them.", "values": {"formation_energy_eV_per_atom": -0.39, "energy_above_hull_meV_per_atom": 12, "cohesive_energy_eV_per_atom": 3.93, "band_gap_eV": 0.67, "gap_is_direct": false, "least_direct_gap_eV": 0.7, "density_g_per_cm3": 4.76, "volume_Å3_per_atom": 25.36, "magnetic_order": "antiferromagnetic", "kind_of_order_is_decided_in_this_method": true, "net_moment_μB_per_formula_unit": 0.0, "dimensions_of_bonding": 3, "is_polar": false, "nearest_neighbours_Å": {"Tc–N": 1.75, "Cs–N": 2.99}, "neighbours": {"Cs1": "6 N (2 at 3.11, 2 at 3.17 and 2 at 3.96 Å) and 4 Cs (2 at 3.91 and 2 at 3.96 Å) [2 more N at 4.73 Å]", "Cs2": "6 N at 3.25 to 3.30 Å [1 more N at 3.88 Å]", "Cs3": "5 N at 2.99 to 3.12 Å", "Tc": "4 N (2 at 1.75 and 2 at 1.94 Å) and 1 Tc at 2.70 Å [TcN₄ tetrahedron, uneven bonds, angles 92 to 114°]", "N1 and N2": "1 Tc at 1.75 Å and 5 Cs at 2.99 to 3.30 Å", "N3": "2 Tc at 1.94 Å (88° apart) and 6 Cs (3 at 3.11 to 3.27 and 3 at 3.88 to 4.05 Å)"}, "shortest_distances_of_other_pairs_Å": {"Cs–Tc": 3.59, "Cs–Cs": 3.81}, "lowest_mixture_of_other_formulas": [{"formula": "Cs3TcN3", "space_group": "C2/m", "share_of_atoms": 0.58, "formation_energy_eV_per_atom": -0.412, "structure_is_by_analogy": true}, {"formula": "Cs10Tc6N15", "space_group": "R-3c", "share_of_atoms": 0.367, "formation_energy_eV_per_atom": -0.4, "structure_is_by_analogy": true}, {"formula": "CsN2", "space_group": "Immm", "share_of_atoms": 0.053, "formation_energy_eV_per_atom": -0.296, "structure_is_from": "our own calculations"}], "energy_above_that_mixture_meV_per_atom": 12}, "structure": {"cell": {"a": 11.698, "b": 7.146, "c": 16.081, "beta": 101.17}, "sites": [["Cs", "4e", 0, 0.0574, 0.25], ["Cs", "8f", 0.0652, 0.2418, 0.9922], ["Cs", "8f", 0.1561, 0.4787, 0.7075], ["Tc", "8f", 0.225, 0.3419, 0.4253], ["N", "8f", 0.0843, 0.3921, 0.3704], ["N", "8f", 0.1702, 0.0792, 0.6313], ["N", "8f", 0.246, 0.0801, 0.4572]], "relaxed_in": "r²SCAN+rVV10", "before_relaxation": {"source": "a guess, made by putting other elements into another crystal's structure, and relaxing or resizing it with learned potentials", "space_group": "C2/c", "cell": {"a": 11.765, "b": 7.56, "c": 15.715, "beta": 100.65}, "sites": [["Cs", "4e", 0, 0.0819, 0.25], ["Cs", "8f", 0.069, 0.2342, 0.9899], ["Cs", "8f", 0.1524, 0.4641, 0.7076], ["Tc", "8f", 0.2248, 0.3449, 0.4272], ["N", "8f", 0.0847, 0.405, 0.3782], ["N", "8f", 0.1713, 0.0868, 0.633], ["N", "8f", 0.235, 0.0906, 0.4508]]}}, "notes_on_the_results": {"notes": ["Through its 4 N, Tc shares an edge with 1 Tc. That count leaves out Cs.", "Where a spin is spread over several atoms, as here, the gap in r²SCAN+rVV10 was typically about half of HSE06's in our tests."]}, "run_times": {"relaxation_and_ground_state": ["The learned potential PET-MAD, first guess at the structure, which DFT may not use (26 atoms): 17 s on 4 vCPUs (AMD EPYC).", "r²SCAN+rVV10 single point, 18 runs: from 6 s (26 atoms, 24 k-points, light settings) to 63 s (52 atoms, 36 k-points, spin-polarised) on 16 vCPUs, summing to 7.9 min.", "r²SCAN+rVV10 relaxation (26 atoms, 30 k-points, spin-polarised, 7 steps): 21 s on 16 vCPUs (AMD EPYC).", "r²SCAN+rVV10 single point with band energies, 2 runs (52 atoms, 36 k-points, spin-polarised): 2.4 min (bands at 15 k-points) and 3.8 min (bands at 82 k-points) on 16 vCPUs (Intel Xeon).", "Together these used 3.9 vCPU-hours."]}}